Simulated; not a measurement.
{"formula": "MgSiP2", "space_group": "Pna2_1", "property": "orbital make-up of the electronic states", "method": {"name": "r²SCAN, with Löwdin's projections of the states", "program": "our DFT code", "known_error": "In our tests on 61 crystals, our DFT code and VASP agreed within 0.05 eV on a centre and 1 point on a share nine times in ten, but another choice of orbitals often changes a share by 10 to 60% of itself, and typically moves a centre by 0.1 eV, or by 0.3 for an early metal's d and 0.7 for a metal's p."}, "notes": ["Our DFT code projects the states on free atoms' orbitals, made orthogonal by Löwdin's method, and our own script averages over energy, so counts and shares are approximate.", "A shell's centre is the mean energy of the middle 80% of its filled states, over all its element's atoms, and its marks are the means around their 10% and 90% points. Its count includes its share of the bonds, so a formally empty shell has one too.", "Energies are from the valence-band top, and states are counted down to −17 eV. A shell may have gaps between its marks, so its centre is a mean and needn't be a level. Weight in a distant band can pull a mark far out, and the centre too.", "The shares of the highest filled and the lowest empty state are means over any states that are degenerate with them. Those within 0.3 eV can differ, since a flatter band nearby can outweigh that state.", "The remaining notes are on the crystal's structure and ground state.", "The gap in r²SCAN is typically 20 to 30% too narrow, by our tests."], "caution": "Some of these results are doubtful; see the notes after them.", "structure": {"cell": {"a": 6.574, "b": 8.04, "c": 6.349}, "sites": [["Mg", "4a", 0.0881, 0.1205, 0], ["Si", "4a", 0.0694, 0.626, 0.0038], ["P", "4a", 0.0524, 0.6072, 0.3593], ["P", "4a", 0.1029, 0.1458, 0.3997]], "relaxed_in": "r²SCAN", "starting_structure": "a calculated one from the Alexandria database"}, "values": {"filled_shells": {"Si 3p": {"electrons_per_atom": 2.4, "centre_eV": null, "lower_mark_eV": null, "upper_mark_eV": -1.9}, "P 3p": {"electrons_per_atom": 4.2, "centre_eV": -2.32, "lower_mark_eV": -5.6, "upper_mark_eV": -0.5}}, "shares_within_0.3_eV_of_the_valence_band_top_percent": {"P 3p": 93, "Si 3p": 2, "the rest": 5}, "shares_within_0.3_eV_of_the_conduction_band_bottom_percent": {"P 3p": 28, "Si 3p": 21, "the rest": 51}, "shares_of_the_highest_filled_state_percent": {"P 3p": 94, "Si 3p": 1, "the rest": 5}, "shares_of_the_lowest_empty_state_percent": {"P 3p": 28, "Si 3p": 22, "the rest": 50}}, "ground_state": {"method": "r²SCAN", "program": "our DFT code", "energy_above_hull_meV_per_atom": 0, "magnetic_order": "none"}, "notes_on_the_results": {"notes": ["Part of Si 3p lies far down, among the s bands, which pull its lower mark down to −10.4 eV, and can pull its centre too, which comes out at −5.22 eV, so neither is given as a value.", "The rest of the states lies in shells that aren't named, such as most elements' outer s, or in no orbital, as between the atoms. At the conduction-band bottom it is so large that the named shells are a poor description. Most metals' empty p shells aren't projected on, so their neighbours' counts and shares take in part of that weight."]}, "run_times": {"this_property": ["Our DFT code, r²SCAN single point with density of states (16 atoms, 48 k-points, 567-point k-mesh for the density of states): 30 s on 16 vCPUs (AMD EPYC)."]}}